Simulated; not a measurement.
{"formula": "Mg2SnO4", "space_group": "Imma", "property": "point defect", "of": {"defect": "Sb on Sn's site"}, "method": {"name": "r²SCAN supercell at one k-point, searched from several starting structures in PBEsol, relaxed in VASP, given its energies by single points in our DFT code, corrected for its size, and set against HSE06's band edges", "program": "VASP 6.6.1 for the supercells' structures, with our DFT code for their energies, our DFT code for the band edges and the permittivity, and pydefect 0.10.1 for the correction", "known_error": "Twenty donors' levels were 0.15 eV from measured ones on average, but the seven deeper than 0.1 eV were 0.4 off and the worst 1.4; formation energies were 0.5 eV off for Schottky and Frenkel pairs, nearly all in halides, and a like calculation of neutral oxygen vacancies was 0.8 eV off. All those tests but the oxygen vacancies' had VASP's energies for the supercells, and not our DFT code's. The cells weren't relaxed again in our DFT code, which would usually change the energies only slightly."}, "notes": ["Charges from +1 to −1 were calculated, in a supercell of 84 atoms whose images lie 10.5 Å apart. There, at one mean-value k-point, away from Γ, VASP relaxed eleven defect structures with PBEsol, and then, with r²SCAN, the best at each charge that the defect held. A relaxation stops, often at its first step in the second functional, once it is predicted to gain under 4 meV more in the first or 8 meV in the second, and that gain is counted. One that runs out of steps may have up to 50 meV left. The size correction (after Kumagai and Oba) uses a static permittivity of 7.5 to 8.8 by axis.", "The remaining notes are on the crystal's structure and ground state.", "The gap in r²SCAN is typically 20 to 30% too narrow, by our tests."], "caution": "Some of these results are doubtful; see the notes after them.", "structure": {"cell": {"a": 6.046, "b": 6.216, "c": 8.596}, "sites": [["Mg", "4c", 0.25, 0.25, 0.25], ["Mg", "4e", 0, 0.25, 0.6371], ["Sn", "4a", 0, 0, 0], ["O", "8h", 0, 0.0181, 0.2357], ["O", "8i", 0.2334, 0.25, 0.0037]], "relaxed_in": "r²SCAN", "starting_structure": "a calculated one from the Materials Project"}, "values": {"host_band_gap_eV": 4.48, "stable_charges": [1, 0], "further_charges_may_be_stable": true, "transition_levels": [{"charges": "+1/0", "above_valence_band_eV": null, "below_conduction_band_eV": null}], "formation_energy_with_fermi_level_at_valence_band_top_eV": {"+1": -2.88, "0": null, "-1": 5.94}, "formation_energy_with_fermi_level_in_mid_gap_eV": -0.64, "growth_for_these_energies": {"favours_the_defect": "most", "chemical_potentials_from_elements_at_0_K_eV": {"Sb": -0.41, "Sn": -1.2}, "in_equilibrium_with": ["solid MgO from the Materials Project", "solid Mg₄Sb₂O₉ from Alexandria", "solid MgSb₂O₄ from the Materials Project"]}, "unpaired_electrons": {"+1": 0, "0": 1}}, "ground_state": {"method": "r²SCAN", "program": "our DFT code", "energy_above_hull_meV_per_atom": 10, "magnetic_order": "none"}, "notes_on_the_results": {"notes": ["Aligned by the mean electrostatic potential, HSE06's valence-band top lies 0.81 eV below r²SCAN's, and its conduction-band bottom 0.20 eV above r²SCAN's, whose gap is 3.47 eV with the supercell's settings. These values leave out spin–orbit coupling, which hardly changes the ground state's gap. Unless it is said below, a deep level stays put while those edges move, so its depth changes by that edge's shift.", "The formation energies and levels are from single points in our DFT code with r²SCAN, at the same k-point, on the structures that VASP relaxed: the perfect cell's and the defect's at charges of +1, 0 and −1, and also as the trapped electron distorts it. The elements' energies are our DFT code's too, as the chemical potentials are. The structures, the spins, the orbitals that decide which states count and the relaxation that follows a capture are VASP's. So are r²SCAN's own gap and band edges above.", "It isn't known whether the defect can turn negative.", "At a charge of +1, it has 6 O at 1.96 to 2.02 Å, where Sn had 6 O at 2.03 to 2.10 Å. At a charge of 0 the defect has the localised electron. 31% of its orbital is on one Sb, with 60% in all on six O nearby. The Sb's 6 bonds to O, of 1.96 to 2.02 Å, lengthen by 0.14 Å.", "The following capture's numbers are only for information, and aren't settled, since the energy of one of its two charges isn't. At a charge of 0 the defect can capture a hole from the valence-band top, which frees 3.75 eV. The atoms then move, by 1.5 amu^½ Å in mass-weighted distance, and give 1.49 eV to phonons, so the emission peaks at 2.25 eV. Of that relaxation, 0.37 eV is the correction for the cell's size, mostly for the ions' polarisation beyond it. The motion and its forces are only those within the cell. By the forces that set off that motion, the phonons' mean energy is 67 meV, and so the Huang–Rhys factor is 22. That makes the band 0.75 eV wide at half its height in the cold, and 0.80 eV at 300 K. The two states' parabolas cross 0.85 eV up, which is the classical barrier to capture without light. Any error in HSE06's gap passes into these energies.", "At a charge of 0 the electron is loosely trapped. In our tests such ones came out up to 1.1 eV deeper than in HSE06, so that charge's energy and levels aren't settled.", "These numbers aren't settled, and are only for information. With the Fermi level at the valence-band top, the formation energy came out at 0.87 eV at a charge of 0. A localised carrier's energy is from an orbital of the distorted cell without it, and moves with its band edge from r²SCAN to HSE06. Counted from the valence-band top, the runs put the level (+1/0) at 3.75 eV.", "O₂ is taken as no richer than at 1000 K and 1 bar, and all else is at 0 K. With the Fermi level less than 2.88 eV above the valence-band top its energy is below zero, so it would form until it had pushed the Fermi level back.", "Only the nearest neighbours are listed, so longer bonds may be left out. HSE06 often makes so wide a gap too narrow, by a few tenths of an eV or, in the widest, by over 2 eV, so levels may lie further from one edge or both than is given, and one just inside the true gap may be missed. The edges' error also passes into the formation energies of charged states, and of those with a shallow or localised carrier.", "The remaining notes are on the crystal's structure and ground state.", "The crystal lies 10 meV per atom above another structure of this formula, one from Alexandria in space group P4_122."]}, "run_times": {"this_property": ["Our DFT code, r²SCAN single point (14 atoms, 4×4×4 k-mesh): 9 s on 4 vCPUs (AMD EPYC).", "Our DFT code, HSE06 single point with band energies (14 atoms, 3×3×3 k-mesh, bands at 1 k-point): 14 s on 16 vCPUs (AMD EPYC).", "Our DFT code, r²SCAN single point with band energies (14 atoms, 5×5×5 k-mesh, bands at 4 k-points): 11 s on 4 vCPUs (AMD EPYC).", "Our DFT code, r²SCAN DFPT Γ-point phonons, permittivity and Born charges with their ground state (14 atoms, 4×4×4 k-mesh, further k-points of its own for the field's response): 23 s on 16 vCPUs (AMD EPYC).", "pydefect, finite-size charge corrections, 15 runs: 2 to 5 s each on 4 vCPUs (AMD EPYC), summing to 54 s.", "Our DFT code, r²SCAN single point, 5 runs (84 atoms, 1 k-point): from 40 s to 1.7 min (spin-polarised) on 4 vCPUs (Intel Xeon), summing to 4.9 min.", "Our DFT code, r²SCAN single point with band energies (14 atoms, 5×5×5 k-mesh, bands at 16 k-points): 18 s on 4 vCPUs (Intel Xeon).", "Its runs, timed or not, include those on the perfect crystal, and any on an element, but not those behind its hull of competing phases."]}}